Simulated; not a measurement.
{"formula": "C8H3Cl3N2O2", "space_group": "P-1", "property": "electric field gradients and quadrupole couplings", "method": {"name": "r²SCAN+rVV10", "program": "dft", "known_error": "In our tests on 74 crystals, 83 quadrupole couplings of various elements lay typically 10% from the measured ones, and within 25% four times in five, though small ones can be far off."}, "notes": ["The gradients are for atoms at rest. Vzz is the tensor's principal value of largest size. A coupling is the size of eQVzz/h, for the isotope's tabulated quadrupole moment Q (Stone, IAEA, INDC(NDS)-0833, 2021). A site's number counts its element's sites in the structure's order.", "Our tests had no ²H, and no ¹⁴N in a molecule. Where water or a CH₃, NH₃ or NH₄ group turns, a measured coupling is an average, and can be far smaller.", "The remaining notes are on the crystal's structure and ground state.", "In a crystal of molecules, the gap in r²SCAN+rVV10 was typically 35 to 45% narrower than by G₀W₀ in our tests."], "values": {"sites": {"C1": {"Vzz_1e21_V_per_m2": -2.99, "asymmetry": 0.48}, "C2": {"Vzz_1e21_V_per_m2": 2.85, "asymmetry": 0.47}, "C3": {"Vzz_1e21_V_per_m2": -2.74, "asymmetry": 0.41}, "C4": {"Vzz_1e21_V_per_m2": 1.14, "asymmetry": 0.15}, "C5": {"Vzz_1e21_V_per_m2": 0.36, "asymmetry": 0.65}, "C6": {"Vzz_1e21_V_per_m2": -2.79, "asymmetry": 0.57}, "C7": {"Vzz_1e21_V_per_m2": -3.48, "asymmetry": 0.01}, "C8": {"Vzz_1e21_V_per_m2": 3.28, "asymmetry": 0.16}, "H1": {"Vzz_1e21_V_per_m2": 3.48, "asymmetry": 0.17, "isotope": "2H", "quadrupole_coupling_size_MHz": 0.24, "highest_NQR_line_MHz": 0.191}, "H2": {"Vzz_1e21_V_per_m2": 2.43, "asymmetry": 0.18, "isotope": "2H", "quadrupole_coupling_size_MHz": 0.168, "highest_NQR_line_MHz": 0.134}, "H3": {"Vzz_1e21_V_per_m2": 3.06, "asymmetry": 0.18, "isotope": "2H", "quadrupole_coupling_size_MHz": 0.211, "highest_NQR_line_MHz": 0.168}, "O1": {"Vzz_1e21_V_per_m2": 13.4, "asymmetry": 0.38, "isotope": "17O", "quadrupole_coupling_size_MHz": 8.31, "highest_NQR_line_MHz": 2.42}, "O2": {"Vzz_1e21_V_per_m2": -12.6, "asymmetry": 0.68, "isotope": "17O", "quadrupole_coupling_size_MHz": 7.82, "highest_NQR_line_MHz": 2.18}, "N1": {"Vzz_1e21_V_per_m2": -6.21, "asymmetry": 0.33, "isotope": "14N", "quadrupole_coupling_size_MHz": 3.07, "highest_NQR_line_MHz": 2.56}, "N2": {"Vzz_1e21_V_per_m2": -7.67, "asymmetry": 0.22, "isotope": "14N", "quadrupole_coupling_size_MHz": 3.79, "highest_NQR_line_MHz": 3.05}, "Cl1": {"Vzz_1e21_V_per_m2": 37.2, "asymmetry": 0.19, "Vzz_axis": "towards a neighbouring C", "isotope": "35Cl", "quadrupole_coupling_size_MHz": 73.6, "highest_NQR_line_MHz": 37.0}, "Cl2": {"Vzz_1e21_V_per_m2": 37.6, "asymmetry": 0.17, "Vzz_axis": "towards a neighbouring C", "isotope": "35Cl", "quadrupole_coupling_size_MHz": 74.3, "highest_NQR_line_MHz": 37.3}, "Cl3": {"Vzz_1e21_V_per_m2": 37.5, "asymmetry": 0.18, "Vzz_axis": "towards a neighbouring C", "isotope": "35Cl", "quadrupole_coupling_size_MHz": 74.1, "highest_NQR_line_MHz": 37.3}}}, "structure": {"cell": {"a": 6.202, "b": 8.972, "c": 9.235, "alpha": 109.46, "beta": 95.89, "gamma": 103.59}, "sites": [["C", "2i", 0.0096, 0.2017, 0.2432], ["C", "2i", 0.0695, 0.4952, 0.7209], ["C", "2i", 0.0971, 0.4606, 0.2002], ["C", "2i", 0.1387, 0.3083, 0.1821], ["C", "2i", 0.1633, 0.7587, 0.6799], ["C", "2i", 0.1961, 0.6016, 0.6578], ["C", "2i", 0.3074, 0.2625, 0.1002], ["C", "2i", 0.315, 0.8636, 0.6142], ["H", "2i", 0.3346, 0.0852, 0.7834], ["H", "2i", 0.4005, 0.6307, 0.5272], ["H", "2i", 0.4658, 0.094, 0.6261], ["O", "2i", 0.3469, 0.5498, 0.579], ["O", "2i", 0.3978, 0.7941, 0.5005], ["N", "2i", 0.3654, 0.0266, 0.6768], ["N", "2i", 0.4421, 0.2225, 0.0302], ["Cl", "2i", 0.0871, 0.0253, 0.2258], ["Cl", "2i", 0.1277, 0.3122, 0.6952], ["Cl", "2i", 0.2571, 0.5877, 0.1248]], "relaxed_in": "r²SCAN+rVV10", "starting_structure": "a measured one from the Crystallography Open Database"}, "ground_state": {"method": "r²SCAN+rVV10", "program": "dft", "energy_above_hull_meV_per_atom": 217, "magnetic_order": "none"}, "notes_on_the_results": {"notes": ["By Löwdin's projections, Cl1's p orbital along the axis of Vzz holds 1.24 electrons, and the two across it 1.92 each on average; Cl2's p orbital along the axis of Vzz holds 1.24 electrons, and the two across it 1.93 each on average; Cl3's p orbital along the axis of Vzz holds 1.22 electrons, and the two across it 1.92 each on average. These counts move charge from anions to cations, so they compare only between sites with like neighbours, and to about 0.03 electron. In our tests such counts followed large changes of a gradient, but not always those of about 10%."]}, "run_times": {"this_property": ["r²SCAN+rVV10 single point with electric field gradients (36 atoms, 96 k-points): 21 s on 16 vCPUs (AMD EPYC).", "r²SCAN+rVV10 single point (36 atoms, 96 k-points): 22 s on 16 vCPUs (AMD EPYC).", "Together these used 11 vCPU-minutes."]}}